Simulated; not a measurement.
{"formula": "MnInO3", "space_group": "P6_3cm", "property": "lattice thermal conductivity", "of": {"temperature_K": 600}, "method": {"name": "the phonons' Boltzmann equation with three-phonon, four-phonon and isotope scattering but none by spins, and wave-like tunnelling between branches, on forces from r²SCAN+U", "program": "The DFT code, phono3py 4.13 and FourPhonon 1.3, with our own scripts for the force constants", "known_error": "In our test of r²SCAN near 300 K on 7 crystals with such strongly damped phonons, it was typically a factor of 1.4 from the measured value, and mostly too low. None of those was a metal or a magnet, or held hydrogen."}, "notes": ["The crystal is taken as perfectly ordered, and any mixing of its elements on one kind of site, as in a solid solution, would usually lower the conductivity, and greatly if their masses differ widely.", "The conductivity is a mean over directions, for the perfect lattice as it is at 0 K, whether or not that survives to this temperature.", "The force constants were fitted to the forces in 48 randomly displaced supercells, with Born charges found by perturbation theory with PBEsol+U, on the crystal as relaxed in that, with a U of 3.9 eV on Mn.", "The strongest bonds set the cubic forces' share, which says little of a loosely held atom.", "The carriers' medians are weighted by the heat that each mode carries, and that of the free path needn't be the product of the other two. These medians follow whichever modes still carry the heat, so more scattering can raise them.", "Branches are counted from the lowest at each wavevector.", "The phonons' mesh has 147 wavevectors, and a listed mode's share of the heat is that of all its equivalent wavevectors together. The modes nearest Γ also stand for the longer waves that the mesh misses, so their shares, and those of the lowest frequencies, depend on the mesh. The four-phonon rates are sampled at random, so the lifetime and share of a mode that is scattered mostly that way can be far off.", "Tunnelling between branches is in the conductivity, and is left out of the shares of the heat and of the medians.", "An element's sites are numbered in the order in which the structure lists them.", "The heat capacity and the diffusivity too are the vibrations' alone.", "Wavevectors q are in the reciprocal axes of the conventional cell.", "The remaining notes are on the crystal's structure and ground state.", "In our tests on oxides, the gap in r²SCAN with a U missed measured ones by 0.5 eV on average, and was about as often too wide as too narrow.", "r²SCAN+U can choose the wrong magnetic order, or give one to a crystal that really has none."], "caution": "Some of these results are doubtful; see the notes after them.", "structure": {"cell": {"a": 5.912, "c": 11.479}, "sites": [["Mn", "6c", 0.3347, 0, 0], ["In", "2a", 0, 0, 0.2281], ["In", "4b", "1/3", "2/3", 0.2633], ["O", "2a", 0, 0, 0.0259], ["O", "4b", "1/3", "2/3", 0.4832], ["O", "6c", 0.3098, 0, 0.8348], ["O", "6c", 0.3589, 0, 0.1646]], "relaxed_in": "r²SCAN+U (U = 1.7 eV on Mn)", "starting_structure": "a calculated one from the Materials Project"}, "values": {"conductivity_W_per_m_K": 3.1, "conductivity_by_axis_W_per_m_K": {"a": 2.8, "b": 2.8, "c": 3.7}, "isotopically_pure_conductivity_W_per_m_K": 3.1, "conductivity_in_100_nm_grains_W_per_m_K": 2.5, "conductivity_by_axis_within_one_100_nm_grain_W_per_m_K": {"a": 2.3, "b": 2.3, "c": 3.0}, "frequency_below_which_heat_is_carried_in_100_nm_grains_cm-1": {"50%": 82, "90%": 339}, "percent_of_heat_by_the_lowest_three_branches_in_100_nm_grains": 42, "lattice_thermal_diffusivity_mm2_per_s": 0.91, "isochoric_heat_capacity_MJ_per_m3_K": 3.34, "heat_carriers": {"median_free_path_nm": 14, "median_speed_km_per_s": 3.3, "median_lifetime_ps": 3.3, "percent_of_heat_capacity_that_carries_half_the_heat": 0.52}, "frequency_below_which_heat_is_carried_cm-1": {"50%": 61, "90%": 223}, "percent_of_heat_by_frequency_cm-1": {"0 to 50": 40, "50 to 100": 34, "100 to 150": 9, "150 to 200": 5, "200 to 250": 2, "250 to 300": 1, "300 to 350": 1, "350 to 400": 1, "400 to 450": 1, "over 450": 5}, "percent_of_heat_by_branch": {"1": 20, "2": 32, "3": 1, "4": 7, "5": 1, "6": 7, "7 to 90": 32}, "modes_that_carry_the_most_heat": [{"branch": 2, "at": "q = (1/7, 0, 0)", "equivalent_wavevectors": 6, "frequency_cm-1": 36, "speed_km_per_s": 3.7, "lifetime_ps": 24, "percent_of_heat": 12.5}, {"branch": 2, "at": "q = (1/7, 0, 1/3)", "equivalent_wavevectors": 12, "frequency_cm-1": 45, "speed_km_per_s": 3.5, "lifetime_ps": 10, "percent_of_heat": 8.8}, {"branch": 7, "at": "q = (1/7, 0, 1/3)", "equivalent_wavevectors": 12, "frequency_cm-1": 91, "speed_km_per_s": 5.9, "lifetime_ps": 2.6, "percent_of_heat": 6.5}, {"branch": 1, "at": "q = (1/7, 0, 0)", "equivalent_wavevectors": 6, "frequency_cm-1": 25, "speed_km_per_s": 2.9, "lifetime_ps": 18, "percent_of_heat": 5.6}, {"branch": 1, "at": "q = (0, 0, 1/3)", "equivalent_wavevectors": 2, "frequency_cm-1": 38, "speed_km_per_s": 3.8, "lifetime_ps": 24, "percent_of_heat": 5.5}, {"branch": 2, "at": "q = (0, 0, 1/3)", "equivalent_wavevectors": 2, "frequency_cm-1": 38, "speed_km_per_s": 3.8, "lifetime_ps": 24, "percent_of_heat": 5.5}, {"branch": 6, "at": "q = (1/7, 1/7, 0)", "equivalent_wavevectors": 6, "frequency_cm-1": 99, "speed_km_per_s": 5.7, "lifetime_ps": 3.9, "percent_of_heat": 3.8}, {"branch": 4, "at": "q = (1/7, 0, 0)", "equivalent_wavevectors": 6, "frequency_cm-1": 58, "speed_km_per_s": 5.8, "lifetime_ps": 2.6, "percent_of_heat": 3.5}], "heat_capacity_weighted_anharmonic_linewidth_percent_of_frequency": 6.5, "cubic_forces_at_classical_thermal_displacements_percent_of_harmonic": 23, "four_phonon_percent_of_heat_carrying_phonons_scattering": 17, "tunnelling_percent_of_conductivity": 29}, "ground_state": {"method": "r²SCAN+U", "program": "dft", "energy_above_hull_meV_per_atom": 0, "magnetic_order": "ferrimagnetic", "kind_of_order_is_decided_in_this_method": false}, "notes_on_the_results": {"notes": ["The forces are those of the ferrimagnetic state that was calculated, at 0 K. Its spins or orbitals then have less symmetry than the crystal, so the fit averages the force constants over their domains, and misses the harmonic forces by 1.5%. Heat that the spins carry is left out, and so is their scattering of phonons. That scattering would lower the lattice's part, above all where the spins are disordered. In our test at 300 K, MnF₂, MnO and MnTe, and NiO and Fe₂O₃ with a U, came out at 0.7 to 1.4 times their measured conductivities, but Cr₂O₃ at 3.4 times.", "The conductivity would be 21% higher without four-phonon scattering, and unchanged in the relaxation-time approximation.", "Our own correction for the longest sound waves, which phono3py's mesh samples poorly, gives 15% of the conductivity.", "The grains' walls are taken to scatter every phonon. The conductivity in grains includes 0.87 W/(m K) of tunnelling, which was calculated again with the walls' scattering added to the modes' widths. The values by axis within one grain include tunnelling.", "Tunnelling isn't calculated again for the mean values without four-phonon scattering and with one isotope of each element, but is held at 0.87 W/(m K).", "By the fitted force constants, the lowest optical mode at Γ is 45 cm⁻¹, moving the atoms mostly along c, with 75% of its kinetic energy on In (75% on In2) and 25% on O (13% on O2); and the lowest mode of the waves that double the cell, at A, is 56 cm⁻¹, moving the atoms mostly perpendicular to c, with 60% of its kinetic energy on In (40% on In2 and 20% on In1), 20% on Mn and 20% on O. A mode can be low because its atoms are heavy, so these shares needn't show which atom is held most loosely.", "At 600 K its phonons are strongly damped. Heat then also shifts their frequencies, which is left out, and can change the value by a third or more.", "A separate calculation of its harmonic spectrum, by frozen waves, found no imaginary mode at its own wavevectors.", "The remaining notes are on the crystal's structure and ground state.", "The magnetic order is undecided, since the lowest states are too close to rank with confidence."]}, "run_times": {"this_property": ["Drawing of randomly displaced supercells: 2 s on 4 vCPUs (AMD EPYC).", "r²SCAN+U single point, 52 runs (spin-polarised): from 38 s (90 atoms, 2×2×2 k-mesh) to 4.0 min (150 atoms, 6 k-points) on 16 vCPUs, summing to 78 min.", "PBEsol+U single point, 2 runs (30 atoms, 32 k-points, spin-polarised): 34 s each on 4 vCPUs (AMD EPYC).", "PBEsol+U single point (30 atoms, 120 k-points, spin-polarised): 31 s on 16 vCPUs (AMD EPYC).", "PBEsol+U search for the lowest filling of the orbitals (30 atoms, 12 k-points, spin-polarised, light settings): 26 s on 4 vCPUs (AMD EPYC).", "PBEsol+U relaxation (30 atoms, 32 k-points, spin-polarised, 5 steps): 19 s on 16 vCPUs (AMD EPYC).", "PBEsol+U single point with band energies, 2 runs (30 atoms, 120 k-points, spin-polarised): 34 s (bands at 15 k-points) and 45 s (bands at 51 k-points) on 16 vCPUs (AMD EPYC).", "PBEsol+U DFPT permittivity and Born charges with their ground state (30 atoms, 81 k-points, further k-points of its own for the field's response, spin-polarised): 3.3 min on 16 vCPUs (AMD EPYC).", "phono3py and FourPhonon, phonon Boltzmann transport with three-phonon scattering and randomly sampled four-phonon processes, after a fit of force constants to given forces (30 atoms, 147 three-phonon q-points): 8.5 min on 16 vCPUs (AMD EPYC).", "Together these used 25 vCPU-hours."]}}